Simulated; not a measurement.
{"formula": "SrPdSb2", "space_group": "Cmcm", "property": "relaxed structure and formation energy", "method": {"name": "r²SCAN+rVV10", "program": "dft"}, "notes": ["A learned potential took the relaxation's first steps, and DFT finished it. No distortion of lower symmetry was looked for, except any that an order of spins or orbitals brings, so the crystal may be unstable against one.", "The values with spin–orbit coupling rest on a further run, with no atom moved. All the others leave it out.", "The hull is built from a list of measured and predicted phases of these elements, in the same method. Most of those were relaxed by a learned potential and then loosely by DFT, which in a few left the potential's cell as it was.", "In our tests the cohesive energies of 22 transition metals missed by 0.4 eV per atom on average, and a compound carries its elements' errors in proportion.", "The states at the Fermi level are averaged over about 0.1 eV.", "A label such as Sb1 counts that element's sites, in the structure's order.", "The formation energy is relative to fcc Sr (ferromagnetic in r²SCAN+rVV10, unlike the real metal; the moments lower that metal by about 8 meV per Sr atom), fcc Pd (ferromagnetic in r²SCAN+rVV10, unlike the real metal; the moments lower that metal by about 10 meV per Pd atom) and rhombohedral Sb.", "Our list of phases has no other structure of this formula, so none was compared."], "values": {"formation_energy_eV_per_atom": -0.81, "energy_above_hull_meV_per_atom": 18, "cohesive_energy_eV_per_atom": 3.81, "band_gap_eV": 0.0, "states_at_fermi_level_per_eV_per_atom": 0.36, "unenhanced_sommerfeld_coefficient_mJ_per_K2_per_mol_of_atoms": 0.84, "density_g_per_cm3": 6.83, "volume_Å3_per_atom": 26.58, "magnetic_order": "none", "formation_energy_with_spin_orbit_eV_per_atom": -0.808, "band_gap_with_spin_orbit_eV": 0.0, "states_at_fermi_level_with_spin_orbit_per_eV_per_atom": 0.36, "dimensions_of_bonding": 3, "is_polar": false, "nearest_neighbours_Å": {"Pd–Sb": 2.63, "Sr–Sb": 3.46}, "neighbours": {"Sr": "10 Sb at 3.46 to 3.69 Å and 4 Pd at 3.68 Å", "Pd": "5 Sb (1 at 2.63, 2 at 2.68 and 2 at 2.75 Å) and 4 Sr at 3.68 Å", "Sb1": "1 Pd at 2.63 Å, 2 Sb at 2.88 Å and 6 Sr (2 at 3.54 and 4 at 3.62 Å)", "Sb2": "4 Pd (2 at 2.68 and 2 at 2.75 Å), 4 Sb at 3.41 Å and 4 Sr (2 at 3.46 and 2 at 3.69 Å)"}, "lowest_mixture_of_other_formulas": [{"formula": "SrPd2Sb2", "space_group": "P4/nmm", "share_of_atoms": 0.536, "formation_energy_eV_per_atom": -0.828, "structure_is_from": "the Materials Project"}, {"formula": "Sr2Sb3", "space_group": "P2_1/c", "share_of_atoms": 0.357, "formation_energy_eV_per_atom": -0.97, "structure_is_from": "the Materials Project"}, {"formula": "PdSb2", "space_group": "Pa-3", "share_of_atoms": 0.107, "formation_energy_eV_per_atom": -0.353, "structure_is_from": "the Materials Project"}], "energy_above_that_mixture_meV_per_atom": 18}, "structure": {"cell": {"a": 4.649, "b": 18.367, "c": 4.981}, "sites": [["Sr", "4c", 0, 0.1063, 0.25], ["Pd", "4c", 0, 0.3179, 0.25], ["Sb", "4c", 0, 0.4608, 0.25], ["Sb", "4c", 0, 0.7456, 0.25]], "relaxed_in": "r²SCAN+rVV10", "before_relaxation": {"source": "a calculated one from the Alexandria database", "space_group": "Cmcm", "cell": {"a": 4.686, "b": 18.629, "c": 5.03}, "sites": [["Sr", "4c", 0, 0.1064, 0.25], ["Pd", "4c", 0, 0.3187, 0.25], ["Sb", "4c", 0, 0.4609, 0.25], ["Sb", "4c", 0, 0.7455, 0.25]]}}, "notes_on_the_results": {"notes": ["The relaxed crystal is itself among the listed phases, one built by analogy with a form of BaPdSb₂.", "No moments survive from a start with parallel spins."], "on_the_method": {"known_error": "On compounds with a large volume per atom in our tests, it missed measured formation enthalpies by 0.06 eV per atom and volumes by 1.7% on average. Its competing phases and elements may have used any of our builds. Put on one zero, their energies agreed within 0.13 meV per atom in nine of ten, but about one magnetic run in fifty ended in another state."}}, "run_times": {"relaxation_and_ground_state": ["The learned potential PET-MAD, first guess at the structure, which DFT may not use (8 atoms): 14 s on 4 vCPUs (Intel Xeon).", "r²SCAN+rVV10 single point, 3 runs (8 atoms): from 12 s (189 k-points, light settings) to 18 s (189 k-points, spin-polarised, light settings) on 4 vCPUs (AMD EPYC), summing to 47 s.", "r²SCAN+rVV10 single point (8 atoms, 450 k-points): 8 s on 16 vCPUs (AMD EPYC).", "r²SCAN+rVV10 relaxation, 2 runs (8 atoms): 18 s (216 k-points, 7 steps) and 19 s (450 k-points, 6 steps) on 16 vCPUs (AMD EPYC).", "r²SCAN+rVV10 single point with band energies (8 atoms, 216 k-points, bands at 202 k-points): 9 s on 16 vCPUs (AMD EPYC).", "r²SCAN+rVV10 single point with density of states (8 atoms, 100 k-points, 800-point k-mesh for the density of states): 14 s on 16 vCPUs (AMD EPYC).", "r²SCAN+rVV10+SOC single point with density of states (8 atoms, 100 k-points, 800-point k-mesh for the density of states): 30 s on 16 vCPUs (AMD EPYC).", "Together these used 30 vCPU-minutes."]}}